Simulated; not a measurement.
{"formula": "BaCo2Ga3", "space_group": "Cmcm", "property": "electric field gradients and quadrupole couplings", "method": {"name": "r²SCAN", "program": "dft", "known_error": "In our tests on 74 crystals, none a known magnet or with a U, 83 quadrupole couplings lay typically 10% from the measured ones, but small ones can be far off, and in four salts with nearly degenerate d orbitals Fe's Mössbauer splittings were mostly 1.6 to 3 times too large."}, "notes": ["The gradients are for atoms at rest. Vzz is the tensor's principal value of largest size. A coupling is the size of eQVzz/h, for the isotope's tabulated quadrupole moment Q (Stone, IAEA, INDC(NDS)-0833, 2021). A site's number counts its element's sites in the structure's order.", "The gradients are those of the magnetic state, whose order, uneven filling of the orbitals or slight distortion can give a site a gradient or an asymmetry that the structure's symmetry forbids. Where it makes a site's atoms differ, the largest is given. An NQR line leaves out the hyperfine field of that order, which would split it.", "The remaining notes are on the crystal's structure and ground state.", "r²SCAN puts the magnetic metals Cr, Fe and Co too low in energy beside many of their compounds, so one that has been made can seem unstable, most of all where that element is among its competing phases.", "r²SCAN can give a metal moments that are too large, or that the real one lacks, and can choose the wrong order."], "caution": "Some of these results are doubtful; see the notes after them.", "structure": {"cell": {"a": 10.636, "b": 8.096, "c": 5.006}, "sites": [["Ba", "4c", 0, 0.1499, 0.25], ["Co", "8e", 0.2995, 0, 0], ["Ga", "4c", 0, 0.567, 0.25], ["Ga", "8g", 0.2011, 0.7713, 0.25]], "relaxed_in": "r²SCAN", "starting_structure": "a calculated one from the Alexandria database"}, "values": {"sites": {"Ba": {"Vzz_1e21_V_per_m2": -14.0, "asymmetry": 0.14, "isotope": "137Ba", "quadrupole_coupling_size_MHz": 79.9, "highest_NQR_line_MHz": 40.1}, "Co": {"Vzz_1e21_V_per_m2": 1.82, "asymmetry": 0.76, "isotope": "59Co", "quadrupole_coupling_size_MHz": 18.4, "highest_NQR_line_MHz": 3.71}, "Ga1": {"Vzz_1e21_V_per_m2": -7.03, "asymmetry": 0.19, "Vzz_axis": "along a", "isotope": "69Ga", "quadrupole_coupling_size_MHz": 29.1, "highest_NQR_line_MHz": 14.6}, "Ga2": {"Vzz_1e21_V_per_m2": -9.84, "asymmetry": 0.46, "Vzz_axis": "at 36° to its shortest bond (to Co)", "isotope": "69Ga", "quadrupole_coupling_size_MHz": 40.7, "highest_NQR_line_MHz": 21.0}}}, "ground_state": {"method": "r²SCAN", "program": "dft", "energy_above_hull_meV_per_atom": 46, "magnetic_order": "antiferromagnetic"}, "notes_on_the_results": {"notes": ["By Löwdin's projections, Ga1's p orbital along the axis of Vzz holds 0.88 electrons, and the two across it 0.72 each on average; Ga2's p orbital along the axis of Vzz holds 0.95 electrons, and the two across it 0.70 each on average. These counts move charge from anions to cations, so they compare only between sites with like neighbours, and to about 0.03 electron. In our tests such counts followed large changes of a gradient, but not always those of about 10%.", "At Ba and Co, a coarser mesh of k-points may change the gradient by up to a quarter, or by 0.04 × 10²¹ V/m² where it is small."]}, "run_times": {"this_property": ["r²SCAN single point with electric field gradients, 2 runs (24 atoms, spin-polarised): 76 s (216 k-points) and 2.0 min (440 k-points) on 16 vCPUs (AMD EPYC).", "r²SCAN single point (24 atoms, 216 k-points, spin-polarised): 93 s on 16 vCPUs (AMD EPYC).", "Together these used 77 vCPU-minutes."]}}